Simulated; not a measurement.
{"series": "Capture at the levels of Mg_Hf–Y_Hf in monoclinic HfO₂", "what_changes": "the charge", "about": "These values are gathered from the members' own records, and the series may have further members that aren't given here. A pair of members is compared in the methods that have both. The methods disagree on it if two put it in opposite orders, each by more than any stated margin, and it's otherwise too close to tell if one is within that margin. Signs are counted likewise. A percentage is null where the mean size is within the margin. Agreement between methods doesn't show that they're right.", "quantities": [{"quantity": "the level above the valence band, in eV", "methods_and_checks": ["DFT, in supercells of 120 to 224 sites, with the screened hybrid HSE06, r²SCAN with 1/ε∞ of exact exchange (DD-r²SCAN), the middle-range hybrid HISS and plain r²SCAN. Each has its own band edges and its own curves, along the line between the two charges' minima. A small v is a vacancy. HSE06's levels passed their lab check, missing 55 measured ones, mostly in Si, Ge and GaN, by 0.13 eV on average (10% of the gap), while HISS's and r²SCAN's failed it. HSE06's differences within a host missed by 0.14 eV, nearly their own mean size, its only three in oxides were about 0.4 eV too shallow, and no gate oxide or silicon nitride was checked."], "members": [{"member": "(+2/+1)", "note": "Its own record has further notes. The search for starts, in HSE06 or r²SCAN, met a state well under its own lowest Mg_Hf–Y_Hf(+1), at this charge or another, in which the host had rearranged further or another defect had formed. That state wasn't taken as a start.", "HSE06": 0.16, "DD-r²SCAN": 0.64, "HISS": 0.67}, {"member": "(+1/0)", "note": "Its own record has further notes. It's outside the gap in r²SCAN. The search for starts, in HSE06 or r²SCAN, met a state well under its own lowest Mg_Hf–Y_Hf(+1), at this charge or another, in which the host had rearranged further or another defect had formed. That state wasn't taken as a start.", "HSE06": 0.7, "DD-r²SCAN": 1.22, "HISS": 1.3, "r²SCAN": 0.0}, {"member": "(0/-1)", "note": "Its own record has further notes.", "HSE06": 1.07, "DD-r²SCAN": 1.45, "HISS": 1.52, "r²SCAN": 0.39}, {"member": "(-1/-2)", "note": "-2 is never the stable charge. Its own record has further notes.", "HSE06": 1.98, "DD-r²SCAN": 2.14, "HISS": 2.45, "r²SCAN": 0.96}], "agreement": {"margin": 0.03, "all methods": {"on_each_member's_sign": {"agree": 3, "disagree": 0}, "on_each_pair's_order": {"agree": 6, "disagree": 0}}, "DD-r²SCAN against HSE06": {"on_each_member's_sign": {"agree": 4, "disagree": 0}, "on_each_pair's_order": {"agree": 6, "disagree": 0}, "mean_difference": 0.385, "mean_absolute_difference_as_percent_of_the_mean_size": 39.4, "mean_absolute_difference_in_changes_between_members_as_percent_of_their_mean_size": 20.2}, "HISS against HSE06": {"on_each_member's_sign": {"agree": 4, "disagree": 0}, "on_each_pair's_order": {"agree": 6, "disagree": 0}, "mean_difference": 0.508, "mean_absolute_difference_as_percent_of_the_mean_size": 51.9, "mean_absolute_difference_in_changes_between_members_as_percent_of_their_mean_size": 8.4}, "r²SCAN against HSE06": {"on_each_member's_sign": {"disagree": 0}, "on_each_pair's_order": {"agree": 3, "disagree": 0}, "mean_difference": -0.8, "mean_absolute_difference_as_percent_of_the_mean_size": 64.0, "mean_absolute_difference_in_changes_between_members_as_percent_of_their_mean_size": 26.6}}}, {"quantity": "the mean of the two charges' relaxation energies, in eV", "methods_and_checks": ["DFT, in supercells of 120 to 224 sites, with the screened hybrid HSE06, r²SCAN with 1/ε∞ of exact exchange (DD-r²SCAN), the middle-range hybrid HISS and plain r²SCAN. Each has its own band edges and its own curves, along the line between the two charges' minima. A small v is a vacancy. These missed their lab check: 20 in HSE06, mostly in GaN, were too large by 0.17 eV on average (53% of their mean), as an offset and not a factor, though changes within a host were good to 28%."], "members": [{"member": "(+2/+1)", "note": "Its own record has further notes. HSE06's, DD-r²SCAN's and HISS's rest on an extended curve.", "HSE06": 1.13, "DD-r²SCAN": 1.21, "HISS": 1.41}, {"member": "(+1/0)", "note": "Its own record has further notes. HSE06's, DD-r²SCAN's and r²SCAN's rest on an extended curve.", "HSE06": 1.19, "DD-r²SCAN": 1.34, "HISS": 1.51, "r²SCAN": 0.71}, {"member": "(0/-1)", "note": "Its own record has further notes. HSE06's, DD-r²SCAN's and r²SCAN's rest on an extended curve.", "HSE06": 1.4, "DD-r²SCAN": 1.49, "HISS": 1.58, "r²SCAN": 0.97}, {"member": "(-1/-2)", "note": "-2 is never the stable charge. Its own record has further notes. In r²SCAN the relaxation energy of Mg_Hf–Y_Hf(-1) is from a calculated point that the curves leave out, where the carrier has partly spread.", "HSE06": 3.4, "DD-r²SCAN": 3.62, "HISS": 4.09}]}, {"quantity": "the classical barrier to capturing an electron, in eV, where the level is in the gap and the curves give one under 2.5", "methods_and_checks": ["DFT, in supercells of 120 to 224 sites, with the screened hybrid HSE06, r²SCAN with 1/ε∞ of exact exchange (DD-r²SCAN), the middle-range hybrid HISS and plain r²SCAN. Each has its own band edges and its own curves, along the line between the two charges' minima. A small v is a vacancy. These missed their lab check: half of 16 in HSE06 were 0.12 to 2.3 eV where the measured activation energy is under 0.09, so a high one doesn't show that the real capture is slow."], "members": [{"member": "(+2/+1)", "note": "Its own record has further notes. HSE06's is over 2.5."}, {"member": "(+1/0)", "note": "Its own record has further notes. HSE06's is over 2.5. In HSE06 the carrier moves to other atoms on the way to the conduction band, and the curves follow it."}, {"member": "(0/-1)", "note": "Its own record has further notes."}, {"member": "(-1/-2)", "note": "-2 is never the stable charge. Its own record has further notes. HSE06's, DD-r²SCAN's and HISS's rest on an extended curve.", "HSE06": 0.02, "DD-r²SCAN": 0.0, "HISS": 0.03, "r²SCAN": 0.0}]}, {"quantity": "the classical barrier to capturing a hole, in eV, where the level is in the gap and the curves give one under 2.5", "methods_and_checks": ["DFT, in supercells of 120 to 224 sites, with the screened hybrid HSE06, r²SCAN with 1/ε∞ of exact exchange (DD-r²SCAN), the middle-range hybrid HISS and plain r²SCAN. Each has its own band edges and its own curves, along the line between the two charges' minima. A small v is a vacancy. These missed their lab check: half of 16 in HSE06 were 0.12 to 2.3 eV where the measured activation energy is under 0.09, so a high one doesn't show that the real capture is slow."], "members": [{"member": "(+2/+1)", "note": "Its own record has further notes. HSE06's and DD-r²SCAN's rest on an extended curve.", "DD-r²SCAN": 0.06, "HISS": 0.09}, {"member": "(+1/0)", "note": "Its own record has further notes. HSE06's and DD-r²SCAN's rest on an extended curve.", "HSE06": 0.06, "DD-r²SCAN": 0.0, "HISS": 0.01}, {"member": "(0/-1)", "note": "Its own record has further notes. HSE06's, DD-r²SCAN's, HISS's and r²SCAN's rest on an extended curve.", "HSE06": 0.0, "DD-r²SCAN": 0.0, "HISS": 0.0, "r²SCAN": 0.05}, {"member": "(-1/-2)", "note": "-2 is never the stable charge. Its own record has further notes. r²SCAN's rests on an extended curve."}]}]}